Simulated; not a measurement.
{"formula": "Nb2CS2", "space_group": "R-3m", "property": "Bader charges", "method": {"name": "r²SCAN+rVV10, with Bader's analysis of the density", "program": "our DFT code", "known_error": "In our tests on over 100 crystals, our DFT code's and VASP's mean charges of an element differed by 0.01 e in the median, and by about 0.3 e at most, in perchlorates, where our DFT code's match a calculation with all the electrons."}, "notes": ["A Bader charge is not an oxidation state: in a salt it's usually smaller, and in an alloy it also counts how the atoms share the space.", "Our own script averages the atoms' charges, and gives any maximum of the density on a bond between two like atoms of a non-metal or metalloid to those atoms.", "Electrons between the atoms, as in an electride, count as an atom's unless the density has a maximum there."], "values": {"mean_charges_e": {"Nb": 1.8, "C": -1.89, "S": -0.85}, "mean_basin_volumes_Å3": {"Nb": 11.4, "C": 12.0, "S": 22.6}}, "structure": {"cell": {"a": 3.283, "c": 25.682}, "sites": [["Nb", "6c", 0, 0, 0.3797], ["C", "3a", 0, 0, 0], ["S", "6c", 0, 0, 0.2241]], "relaxed_in": "r²SCAN+rVV10", "starting_structure": "a calculated one from the Materials Project"}, "ground_state": {"method": "r²SCAN+rVV10", "program": "our DFT code", "energy_above_hull_meV_per_atom": 36, "magnetic_order": "none"}, "run_times": {"this_property": ["Our DFT code, r²SCAN+rVV10 single point with Bader charges (5 atoms, 1,250 k-points): 8 s on 4 vCPUs (AMD EPYC)."]}}